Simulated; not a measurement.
{"formula": "TiVRuSn", "space_group": "F-43m", "property": "plasma frequency and Fermi velocity", "method": {"name": "r²SCAN", "program": "The DFT code and BoltzTraP2 26.3.1", "known_error": "In our tests on 28 metals, its plasma frequencies missed the measured ones by 13% in the median and were mostly too high, most of all in the magnets Fe and FeSn, at 1.7 and 2.6 times the measured."}, "notes": ["BoltzTraP2 interpolated the bands from 286 irreducible k-points. The sums over the Fermi surface are at 300 K, without spin–orbit coupling. The plasma frequency is Drude's, unscreened. All electrons are taken to have one mean free path λ, which isn't calculated. Correlations that make electrons heavier are left out.", "These are the figures of the magnetic order that is given, and can change much with that order.", "The remaining notes are on the crystal's structure and ground state.", "r²SCAN can give a metal moments that are too large, or that the real one lacks, and can choose the wrong order."], "caution": "Some of these results are doubtful; see the notes after them.", "structure": {"cell": {"a": 6.338}, "sites": [["Ti", "4a", 0, 0, 0], ["V", "4c", 0.25, 0.25, 0.25], ["Ru", "4d", 0.75, 0.75, 0.75], ["Sn", "4b", 0.5, 0.5, 0.5]], "relaxed_in": "r²SCAN", "starting_structure": "a calculated one from the Alexandria database"}, "values": {"plasma_frequency_eV": 0.38, "rms_fermi_velocity_1e5_m_per_s": 1.75, "resistivity_times_mean_free_path_1e-16_ohm_m2": 651, "spin_polarisation_of_current_percent": 31}, "ground_state": {"method": "r²SCAN", "program": "dft", "energy_above_hull_meV_per_atom": 0, "magnetic_order": "ferromagnetic"}, "notes_on_the_results": {"notes": ["The mean plasma frequency is 0.31 eV for the majority spin and 0.22 eV for the minority spin, which add in squares. In these sums the two spins have 0.01 and 0.02 states per eV and atom, with root-mean-square velocities of 2.35 and 1.29 × 10⁵ m/s. With one relaxation time, the current's spin polarisation is 31%, in favour of the majority spin.", "In this method it has few carriers, whose number rests on a slight overlap of the bands, so these figures are only rough.", "The remaining notes are on the crystal's structure and ground state.", "Spin–orbit coupling takes the ground state's density of states at the Fermi level from 0.04 to 0.07 per eV per atom."]}, "run_times": {"this_property": ["r²SCAN single point with band energies, 3 runs (4 atoms, 15×15×15 k-mesh, spin-polarised): from 24 s (bands at 56 k-points) to 32 s (bands at 286 k-points) on 4 vCPUs (Intel Xeon), summing to 85 s.", "r²SCAN single point with band energies, 2 runs (4 atoms, 15×15×15 k-mesh, bands at 320 k-points, spin-polarised): 10 to 12 s each on 16 vCPUs (AMD EPYC).", "BoltzTraP2, band interpolation and Boltzmann transport, 3 runs (4 atoms, 5 bands): from 4 s (56 irreducible k-points) to 5 s (286 irreducible k-points) on 4 vCPUs (AMD EPYC), summing to 14 s.", "Together these used 12 vCPU-minutes."]}}